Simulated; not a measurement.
{"material": "amorphous Al₂O₃ on 4H-SiC", "family": "amorphous insulators on GaN and silicon carbide", "design": {"channel": "4H-SiC", "host": "Al", "guest": null, "share": 0.5, "nitrogen": 0}, "what": "one periodic stack of amorphous Al₂O₃ and 4H-SiC(0001), with two interfaces", "formula": "Al46C120H24O81Si120", "method": "Quenched from the melt with the learned potential PET-MAD, and partly relaxed in r²SCAN with the channel's inner planes held. The barriers use this stack's line-up, HSE06 edges for the channel, and dielectric-dependent PBE0 edges for the vibrating glass. The channel is two mirrored halves, whose backs are capped with hydrogen and face each other across a gap.", "check_against_measurements": {"summary": "Barriers for holes were compared with 18 photoemission values from three groups, mostly of simple oxides on GaN. A change of insulator within one group's values was 0.63 eV off, against 1.03 eV for predicting no change, but among the metal oxides alone it was hardly better than predicting no change. Barriers for electrons failed the same check (1.6 eV off, no better than no change), and oxynitrides, the interface's own dipole and the other properties are unchecked.", "properties": {"barrier for holes": {"bar": "missed, with an error in a change of 0.63 eV, where 0.5 was allowed and predicting no change gives 1.03", "least_change_taken_as_resolved": "0.65 eV"}}, "failed": {"barrier for electrons": "an error in a change of 1.63 eV, against a bar of 0.50 and 1.60 for predicting no change"}}, "caveats": ["The hybrid's gaps of these glasses can miss those of real films by about 2 eV either way. Silica's is 9.9 eV against a measured 8.9 (Afanas'ev and Stesmans, 2000), and MgO's barriers on GaN are 2.3 eV for holes and 0.1 for electrons, against a measured 1.2 and 2.8 (Supardan and colleagues, 2019)."], "caution": "Some of these results are doubtful; see the notes after them.", "against_photoemission": "In this design's mean, the insulator's conduction edge over the channel's valence edge is 1.18 eV below one group's measured value, and the barrier for holes is 1.21 eV above one group's measured value.", "quench_ps": 13.8, "barriers_ev": {"electrons": null, "holes": null}, "r2scan_gap_at_one_k_point_ev": 2.098, "largest_force_left_ev_angstrom": 0.081, "structure_from_learned_potential": {"lattice_angstrom": [[9.228, 5.328, 0.0], [-9.228, 5.328, 0.0], [0.0, 0.0, 44.655]], "sites_fractional": [["Si", 0.9959, 0.5006, 0.6133], ["Si", 0.17, 0.8351, 0.6145], ["Si", 0.002, 0.0011, 0.6109], ["Si", 0.1681, 0.3314, 0.611], ["Si", 0.3258, 0.657, 0.6145], ["Si", 0.3294, 0.1629, 0.6149], ["Si", 0.5018, 0.5031, 0.6147], ["Si", 0.6713, 0.8389, 0.6141], ["Si", 0.5028, 0.9992, 0.6141], ["Si", 0.6675, 0.3353, 0.6132], ["Si", 0.8328, 0.672, 0.6153], ["Si", 0.8415, 0.1688, 0.6112], ["C", 0.1655, 0.6664, 0.6004], ["C", 0.3367, 0.0004, 0.6002], ["C", 0.1676, 0.1663, 0.5981], ["C", 0.3349, 0.4986, 0.5994], ["C", 0.4975, 0.8287, 0.6014], ["C", 0.4977, 0.3332, 0.6011], ["C", 0.6667, 0.6693, 0.6004], ["C", 0.8348, 0.0002, 0.5977], ["C", 0.6696, 0.1662, 0.6002], ["C", 0.8328, 0.5045, 0.5997], ["C", 0.0024, 0.8334, 0.6], ["C", 0.0035, 0.3377, 0.5988], ["Si", 0.1665, 0.6669, 0.5576], ["Si", 0.3341, 0.0002, 0.5576], ["Si", 0.1671, 0.1665, 0.5565], ["Si", 0.3341, 0.5001, 0.5571], ["Si", 0.4992, 0.8321, 0.5579], ["Si", 0.4991, 0.3333, 0.558], ["Si", 0.6666, 0.667, 0.5577], ["Si", 0.8332, 0.9995, 0.5563], ["Si", 0.6667, 0.1663, 0.5574], ["Si", 0.8333, 0.5014, 0.5575], ["Si", 0.0003, 0.8327, 0.5574], ["Si", 0.0005, 0.3343, 0.5567], ["C", 0.1667, 0.5, 0.5433], ["C", 0.3333, 0.8333, 0.5433], ["C", 0.1667, 1.0, 0.5433], ["C", 0.3333, 0.3333, 0.5433], ["C", 0.5, 0.6667, 0.5433], ["C", 0.5, 0.1667, 0.5433], ["C", 0.6667, 0.5, 0.5433], ["C", 0.8333, 0.8333, 0.5433], ["C", 0.6667, 1.0, 0.5433], ["C", 0.8333, 0.3333, 0.5433], ["C", 0.0, 0.6667, 0.5433], ["C", 0.0, 0.1667, 0.5433], ["Si", 0.1667, 0.5, 0.5009], ["Si", 0.3333, 0.8333, 0.5009], ["Si", 0.1667, 1.0, 0.5009], ["Si", 0.3333, 0.3333, 0.5009], ["Si", 0.5, 0.6667, 0.5009], ["Si", 0.5, 0.1667, 0.5009], ["Si", 0.6667, 0.5, 0.5009], ["Si", 0.8333, 0.8333, 0.5009], ["Si", 0.6667, 1.0, 0.5009], ["Si", 0.8333, 0.3333, 0.5009], ["Si", 0.0, 0.6667, 0.5009], ["Si", 0.0, 0.1667, 0.5009], ["C", 0.1667, 0.6667, 0.4868], ["C", 0.3333, 0.0, 0.4868], ["C", 0.1667, 0.1667, 0.4868], ["C", 0.3333, 0.5, 0.4868], ["C", 0.5, 0.8333, 0.4868], ["C", 0.5, 0.3333, 0.4868], ["C", 0.6667, 0.6667, 0.4868], ["C", 0.8333, 0.0, 0.4868], ["C", 0.6667, 0.1667, 0.4868], ["C", 0.8333, 0.5, 0.4868], ["C", 0.0, 0.8333, 0.4868], ["C", 0.0, 0.3333, 0.4868], ["Si", 0.1667, 0.6667, 0.4445], ["Si", 0.3333, 0.0, 0.4445], ["Si", 0.1667, 0.1667, 0.4445], ["Si", 0.3333, 0.5, 0.4445], ["Si", 0.5, 0.8333, 0.4445], ["Si", 0.5, 0.3333, 0.4445], ["Si", 0.6667, 0.6667, 0.4445], ["Si", 0.8333, 0.0, 0.4445], ["Si", 0.6667, 0.1667, 0.4445], ["Si", 0.8333, 0.5, 0.4445], ["Si", 0.0, 0.8333, 0.4445], ["Si", 0.0, 0.3333, 0.4445], ["C", 1.0, 0.5, 0.4306], ["C", 0.1667, 0.8333, 0.4306], ["C", 0.0, 0.0, 0.4306], ["C", 0.1667, 0.3333, 0.4306], ["C", 0.3333, 0.6667, 0.4306], ["C", 0.3333, 0.1667, 0.4306], ["C", 0.5, 0.5, 0.4306], ["C", 0.6667, 0.8333, 0.4306], ["C", 0.5, 1.0, 0.4306], ["C", 0.6667, 0.3333, 0.4306], ["C", 0.8333, 0.6667, 0.4306], ["C", 0.8333, 0.1667, 0.4306], ["Si", 1.0, 0.5, 0.3882], ["Si", 0.1667, 0.8333, 0.3882], ["Si", 0.0, 0.0, 0.3882], ["Si", 0.1667, 0.3333, 0.3882], ["Si", 0.3333, 0.6667, 0.3882], ["Si", 0.3333, 0.1667, 0.3882], ["Si", 0.5, 0.5, 0.3882], ["Si", 0.6667, 0.8333, 0.3882], ["Si", 0.5, 1.0, 0.3882], ["Si", 0.6667, 0.3333, 0.3882], ["Si", 0.8333, 0.6667, 0.3882], ["Si", 0.8333, 0.1667, 0.3882], ["C", 0.1667, 0.6667, 0.374], ["C", 0.3333, 0.0, 0.374], ["C", 0.1667, 0.1667, 0.374], ["C", 0.3333, 0.5, 0.374], ["C", 0.5, 0.8333, 0.374], ["C", 0.5, 0.3333, 0.374], ["C", 0.6667, 0.6667, 0.374], ["C", 0.8333, 0.0, 0.374], ["C", 0.6667, 0.1667, 0.374], ["C", 0.8333, 0.5, 0.374], ["C", 0.0, 0.8333, 0.374], ["C", 0.0, 0.3333, 0.374], ["H", 0.1667, 0.6667, 0.3501], ["H", 0.3333, 0.0, 0.3501], ["H", 0.1667, 0.1667, 0.3501], ["H", 0.3333, 0.5, 0.3501], ["H", 0.5, 0.8333, 0.3501], ["H", 0.5, 0.3333, 0.3501], ["H", 0.6667, 0.6667, 0.3501], ["H", 0.8333, 0.0, 0.3501], ["H", 0.6667, 0.1667, 0.3501], ["H", 0.8333, 0.5, 0.3501], ["H", 0.0, 0.8333, 0.3501], ["H", 0.0, 0.3333, 0.3501], ["Si", 0.9982, 0.5023, 0.9992], ["Si", 0.1585, 0.8359, 0.0001], ["Si", 0.9974, 0.0055, 0.0001], ["Si", 0.1594, 0.3355, 0.9999], ["Si", 0.3322, 0.6756, 0.9992], ["Si", 0.3292, 0.1674, 0.9985], ["Si", 0.5031, 0.5047, 0.9969], ["Si", 0.6632, 0.8347, 0.0016], ["Si", 0.4994, 0.0029, 0.0006], ["Si", 0.6629, 0.3307, 0.9981], ["Si", 0.8301, 0.6723, 0.9994], ["Si", 0.8307, 0.1708, 0.0007], ["C", 0.1648, 0.6709, 0.0139], ["C", 0.33, 0.0006, 0.0132], ["C", 0.1643, 0.1693, 0.0139], ["C", 0.3329, 0.5049, 0.0112], ["C", 0.498, 0.8358, 0.0146], ["C", 0.4974, 0.3353, 0.0122], ["C", 0.6648, 0.669, 0.0144], ["C", 0.831, 0.0029, 0.0139], ["C", 0.6644, 0.1678, 0.0148], ["C", 0.8301, 0.5032, 0.0121], ["C", 0.9958, 0.8381, 0.0141], ["C", 0.9952, 0.3364, 0.015], ["Si", 0.1666, 0.6673, 0.0562], ["Si", 0.3328, 0.0001, 0.056], ["Si", 0.1664, 0.1671, 0.0561], ["Si", 0.3336, 0.501, 0.0552], ["Si", 0.4993, 0.8334, 0.0567], ["Si", 0.4996, 0.3339, 0.0553], ["Si", 0.6662, 0.6663, 0.0564], ["Si", 0.8333, 0.0007, 0.0565], ["Si", 0.6665, 0.1672, 0.0566], ["Si", 0.8324, 0.5003, 0.0554], ["Si", 0.9993, 0.8342, 0.0565], ["Si", 0.999, 0.334, 0.0566], ["C", 0.1667, 0.5, 0.0704], ["C", 0.3333, 0.8333, 0.0704], ["C", 0.1667, 1.0, 0.0704], ["C", 0.3333, 0.3333, 0.0704], ["C", 0.5, 0.6667, 0.0704], ["C", 0.5, 0.1667, 0.0704], ["C", 0.6667, 0.5, 0.0704], ["C", 0.8333, 0.8333, 0.0704], ["C", 0.6667, 1.0, 0.0704], ["C", 0.8333, 0.3333, 0.0704], ["C", 0.0, 0.6667, 0.0704], ["C", 0.0, 0.1667, 0.0704], ["Si", 0.1667, 0.5, 0.1128], ["Si", 0.3333, 0.8333, 0.1128], ["Si", 0.1667, 1.0, 0.1128], ["Si", 0.3333, 0.3333, 0.1128], ["Si", 0.5, 0.6667, 0.1128], ["Si", 0.5, 0.1667, 0.1128], ["Si", 0.6667, 0.5, 0.1128], ["Si", 0.8333, 0.8333, 0.1128], ["Si", 0.6667, 1.0, 0.1128], ["Si", 0.8333, 0.3333, 0.1128], ["Si", 0.0, 0.6667, 0.1128], ["Si", 0.0, 0.1667, 0.1128], ["C", 0.1667, 0.6667, 0.1269], ["C", 0.3333, 0.0, 0.1269], ["C", 0.1667, 0.1667, 0.1269], ["C", 0.3333, 0.5, 0.1269], ["C", 0.5, 0.8333, 0.1269], ["C", 0.5, 0.3333, 0.1269], ["C", 0.6667, 0.6667, 0.1269], ["C", 0.8333, 0.0, 0.1269], ["C", 0.6667, 0.1667, 0.1269], ["C", 0.8333, 0.5, 0.1269], ["C", 0.0, 0.8333, 0.1269], ["C", 0.0, 0.3333, 0.1269], ["Si", 0.1667, 0.6667, 0.1692], ["Si", 0.3333, 0.0, 0.1692], ["Si", 0.1667, 0.1667, 0.1692], ["Si", 0.3333, 0.5, 0.1692], ["Si", 0.5, 0.8333, 0.1692], ["Si", 0.5, 0.3333, 0.1692], ["Si", 0.6667, 0.6667, 0.1692], ["Si", 0.8333, 0.0, 0.1692], ["Si", 0.6667, 0.1667, 0.1692], ["Si", 0.8333, 0.5, 0.1692], ["Si", 0.0, 0.8333, 0.1692], ["Si", 0.0, 0.3333, 0.1692], ["C", 1.0, 0.5, 0.1831], ["C", 0.1667, 0.8333, 0.1831], ["C", 0.0, 0.0, 0.1831], ["C", 0.1667, 0.3333, 0.1831], ["C", 0.3333, 0.6667, 0.1831], ["C", 0.3333, 0.1667, 0.1831], ["C", 0.5, 0.5, 0.1831], ["C", 0.6667, 0.8333, 0.1831], ["C", 0.5, 1.0, 0.1831], ["C", 0.6667, 0.3333, 0.1831], ["C", 0.8333, 0.6667, 0.1831], ["C", 0.8333, 0.1667, 0.1831], ["Si", 1.0, 0.5, 0.2255], ["Si", 0.1667, 0.8333, 0.2255], ["Si", 0.0, 0.0, 0.2255], ["Si", 0.1667, 0.3333, 0.2255], ["Si", 0.3333, 0.6667, 0.2255], ["Si", 0.3333, 0.1667, 0.2255], ["Si", 0.5, 0.5, 0.2255], ["Si", 0.6667, 0.8333, 0.2255], ["Si", 0.5, 1.0, 0.2255], ["Si", 0.6667, 0.3333, 0.2255], ["Si", 0.8333, 0.6667, 0.2255], ["Si", 0.8333, 0.1667, 0.2255], ["C", 0.1667, 0.6667, 0.2397], ["C", 0.3333, 0.0, 0.2397], ["C", 0.1667, 0.1667, 0.2397], ["C", 0.3333, 0.5, 0.2397], ["C", 0.5, 0.8333, 0.2397], ["C", 0.5, 0.3333, 0.2397], ["C", 0.6667, 0.6667, 0.2397], ["C", 0.8333, 0.0, 0.2397], ["C", 0.6667, 0.1667, 0.2397], ["C", 0.8333, 0.5, 0.2397], ["C", 0.0, 0.8333, 0.2397], ["C", 0.0, 0.3333, 0.2397], ["H", 0.1667, 0.6667, 0.2636], ["H", 0.3333, 0.0, 0.2636], ["H", 0.1667, 0.1667, 0.2636], ["H", 0.3333, 0.5, 0.2636], ["H", 0.5, 0.8333, 0.2636], ["H", 0.5, 0.3333, 0.2636], ["H", 0.6667, 0.6667, 0.2636], ["H", 0.8333, 0.0, 0.2636], ["H", 0.6667, 0.1667, 0.2636], ["H", 0.8333, 0.5, 0.2636], ["H", 0.0, 0.8333, 0.2636], ["H", 0.0, 0.3333, 0.2636], ["O", 0.1805, 0.841, 0.6515], ["O", 0.4041, 0.4501, 0.7028], ["O", 0.1534, 0.2459, 0.859], ["O", 0.5135, 0.7001, 0.9162], ["O", 0.3785, 0.8972, 0.8244], ["Al", 0.3327, 0.0384, 0.818], ["Al", 0.6622, 0.253, 0.7783], ["Al", 0.5753, 0.5082, 0.8454], ["O", 0.2758, 0.7411, 0.697], ["O", 0.6954, 0.4646, 0.7006], ["O", 0.1515, 0.7057, 0.9106], ["O", 0.8329, 0.4852, 0.8244], ["Al", 0.2566, 0.6928, 0.8208], ["Al", 0.3366, 0.2659, 0.8669], ["O", 0.7453, 0.2075, 0.6906], ["Al", 0.1064, 0.9324, 0.8725], ["O", 0.395, 0.2088, 0.9008], ["Al", 0.36, 0.0497, 0.7401], ["O", 0.109, 0.7002, 0.8021], ["O", 0.1461, 0.1874, 0.7021], ["O", 0.7033, 0.2559, 0.9055], ["O", 0.9538, 0.9576, 0.8618], ["O", 0.8709, 0.0286, 0.693], ["Al", 0.9638, 0.6708, 0.8275], ["O", 0.8964, 0.6414, 0.7551], ["O", 0.1822, 0.9918, 0.7952], ["O", 0.9568, 0.0812, 0.8059], ["O", 0.3167, 0.1501, 0.9628], ["O", 0.6489, 0.8256, 0.9643], ["O", 0.5659, 0.0851, 0.8647], ["Al", 0.4639, 0.3406, 0.7776], ["Al", 0.5549, 0.2264, 0.8833], ["Al", 0.7115, 0.0363, 0.6718], ["Al", 0.7731, 0.8285, 0.8762], ["O", 0.5621, 0.5124, 0.8046], ["Al", 0.3033, 0.4682, 0.6722], ["O", 0.1519, 0.4489, 0.6973], ["O", 0.8297, 0.7019, 0.9624], ["Al", 0.6887, 0.1264, 0.7267], ["O", 0.0374, 0.2698, 0.7485], ["O", 0.1595, 0.2217, 0.9183], ["Al", 0.1237, 0.5859, 0.6789], ["O", 0.8303, 0.1654, 0.9632], ["Al", 0.5215, 0.8506, 0.9415], ["Al", 0.9083, 0.3719, 0.8292], ["O", 0.9507, 0.5051, 0.7041], ["Al", 0.0242, 0.1672, 0.669], ["O", 0.193, 0.4906, 0.8946], ["Al", 0.8979, 0.1434, 0.7736], ["O", 0.356, 0.7237, 0.8653], ["O", 0.8907, 0.7626, 0.8047], ["Al", 0.021, 0.4103, 0.7304], ["Al", 0.0036, 0.027, 0.7193], ["O", 0.1685, 0.3206, 0.6486], ["Al", 0.9943, 0.1749, 0.9437], ["O", 0.3693, 0.4305, 0.7629], ["Al", 0.2544, 0.1338, 0.9272], ["Al", 0.5909, 0.5453, 0.6893], ["O", 0.6552, 0.4188, 0.7643], ["Al", 0.8429, 0.844, 0.6741], ["O", 0.5479, 0.119, 0.7489], ["O", 0.1283, 0.5823, 0.7491], ["O", 0.4909, 0.5158, 0.6522], ["O", 0.5173, 0.0013, 0.9639], ["Al", 0.7394, 0.1152, 0.8867], ["O", 0.3426, 0.2034, 0.7465], ["O", 0.29, 0.6132, 0.651], ["Al", 0.7966, 0.4806, 0.7336], ["Al", 0.4639, 0.6135, 0.7766], ["O", 0.0045, 0.0085, 0.648], ["Al", 0.0046, 0.949, 0.7919], ["O", 0.4531, 0.7233, 0.744], ["O", 0.0695, 0.7596, 0.8593], ["O", 0.53, 0.3281, 0.8544], ["O", 0.6763, 0.3447, 0.6487], ["O", 0.8677, 0.1663, 0.6478], ["Al", 0.9777, 0.1214, 0.8446], ["O", 0.6801, 0.9256, 0.8644], ["O", 0.9897, 0.0077, 0.9616], ["Al", 0.2959, 0.7237, 0.7359], ["O", 0.745, 0.0209, 0.7492], ["Al", 0.5013, 0.9056, 0.8545], ["O", 0.7139, 0.668, 0.8575], ["O", 0.5333, 0.5284, 0.961], ["O", 0.6565, 0.7098, 0.7641], ["O", 0.5798, 0.9454, 0.7035], ["O", 0.9837, 0.4962, 0.6505], ["Al", 0.7986, 0.3918, 0.6777], ["Al", 0.0987, 0.3015, 0.8922], ["Al", 0.1908, 0.9884, 0.6744], ["O", 0.2546, 0.8586, 0.7501], ["O", 0.816, 0.2445, 0.796], ["O", 0.9198, 0.1832, 0.907], ["O", 0.0194, 0.5175, 0.9632], ["Al", 0.9738, 0.8506, 0.9396], ["O", 0.6903, 0.7356, 0.7018], ["Al", 0.6593, 0.6877, 0.9413], ["O", 0.3348, 0.7131, 0.9615], ["Al", 0.1555, 0.6763, 0.9474], ["O", 0.0927, 0.5294, 0.842], ["O", 0.6318, 0.0022, 0.9184], ["Al", 0.0822, 0.7122, 0.7646], ["Al", 0.4137, 0.9147, 0.6845], ["O", 0.6993, 0.8724, 0.6506], ["O", 0.662, 0.3024, 0.9628], ["O", 0.9665, 0.9783, 0.7555], ["Al", 0.3851, 0.5932, 0.8885], ["O", 0.1259, 0.8185, 0.963], ["O", 0.5206, 0.9931, 0.6514], ["Al", 0.1527, 0.6284, 0.8776], ["O", 0.3001, 0.1394, 0.6504], ["O", 0.3399, 0.0184, 0.6998], ["Al", 0.6732, 0.1649, 0.9426], ["O", 0.4828, 0.1997, 0.7983], ["Al", 0.7429, 0.6224, 0.7822], ["Al", 0.6434, 0.824, 0.7342], ["O", 0.1272, 0.3185, 0.9649], ["O", 0.1176, 0.9553, 0.9124], ["O", 0.0215, 0.9004, 0.6958], ["O", 0.2641, 0.0729, 0.8524], ["O", 0.3683, 0.6469, 0.8027], ["O", 0.8097, 0.7981, 0.9147], ["O", 0.8132, 0.3213, 0.7427], ["Al", 0.2802, 0.3176, 0.7301], ["O", 0.4161, 0.4717, 0.8672], ["O", 0.888, 0.225, 0.853], ["O", 0.8245, 0.6937, 0.6515]]}, "structure_after_r2scan": {"lattice_angstrom": [[9.228, 5.328, 0.0], [-9.228, 5.328, 0.0], [0.0, 0.0, 44.655]], "sites_fractional": [["Si", 0.9967, 0.4988, 0.6136], ["Si", 0.1713, 0.8334, 0.6147], ["Si", 0.0023, 0.9993, 0.6111], ["Si", 0.1691, 0.3294, 0.6114], ["Si", 0.3265, 0.655, 0.6147], ["Si", 0.3299, 0.1607, 0.6151], ["Si", 0.5029, 0.5016, 0.6147], ["Si", 0.6718, 0.8371, 0.6142], ["Si", 0.5036, 0.9978, 0.6142], ["Si", 0.6683, 0.3334, 0.6137], ["Si", 0.8334, 0.6701, 0.6154], ["Si", 0.8422, 0.1671, 0.6116], ["C", 0.1662, 0.6647, 0.6005], ["C", 0.3376, 0.9989, 0.6002], ["C", 0.1681, 0.1646, 0.5982], ["C", 0.3356, 0.497, 0.5995], ["C", 0.4979, 0.8272, 0.6015], ["C", 0.4987, 0.3314, 0.6014], ["C", 0.6675, 0.668, 0.6005], ["C", 0.8353, 0.9987, 0.5978], ["C", 0.6705, 0.1651, 0.6003], ["C", 0.8333, 0.5024, 0.6], ["C", 0.0032, 0.8319, 0.6002], ["C", 0.0042, 0.3361, 0.5991], ["Si", 0.1665, 0.6666, 0.5577], ["Si", 0.3342, 0.9999, 0.5577], ["Si", 0.1672, 0.1663, 0.5567], ["Si", 0.3341, 0.4997, 0.5572], ["Si", 0.4991, 0.8316, 0.558], ["Si", 0.4992, 0.3329, 0.5581], ["Si", 0.6667, 0.6668, 0.5578], ["Si", 0.8333, 0.9993, 0.5565], ["Si", 0.667, 0.1661, 0.5575], ["Si", 0.8334, 0.5012, 0.5576], ["Si", 0.0004, 0.8325, 0.5576], ["Si", 0.0006, 0.334, 0.5569], ["C", 0.1667, 0.5, 0.5433], ["C", 0.3333, 0.8333, 0.5433], ["C", 0.1667, 1.0, 0.5433], ["C", 0.3333, 0.3333, 0.5433], ["C", 0.5, 0.6667, 0.5433], ["C", 0.5, 0.1667, 0.5433], ["C", 0.6667, 0.5, 0.5433], ["C", 0.8333, 0.8333, 0.5433], ["C", 0.6667, 1.0, 0.5433], ["C", 0.8333, 0.3333, 0.5433], ["C", 0.0, 0.6667, 0.5433], ["C", 0.0, 0.1667, 0.5433], ["Si", 0.1667, 0.5, 0.5009], ["Si", 0.3333, 0.8333, 0.5009], ["Si", 0.1667, 1.0, 0.5009], ["Si", 0.3333, 0.3333, 0.5009], ["Si", 0.5, 0.6667, 0.5009], ["Si", 0.5, 0.1667, 0.5009], ["Si", 0.6667, 0.5, 0.5009], ["Si", 0.8333, 0.8333, 0.5009], ["Si", 0.6667, 1.0, 0.5009], ["Si", 0.8333, 0.3333, 0.5009], ["Si", 0.0, 0.6667, 0.5009], ["Si", 0.0, 0.1667, 0.5009], ["C", 0.1667, 0.6667, 0.4868], ["C", 0.3333, 0.0, 0.4868], ["C", 0.1667, 0.1667, 0.4868], ["C", 0.3333, 0.5, 0.4868], ["C", 0.5, 0.8333, 0.4868], ["C", 0.5, 0.3333, 0.4868], ["C", 0.6667, 0.6667, 0.4868], ["C", 0.8333, 0.0, 0.4868], ["C", 0.6667, 0.1667, 0.4868], ["C", 0.8333, 0.5, 0.4868], ["C", 0.0, 0.8333, 0.4868], ["C", 0.0, 0.3333, 0.4868], ["Si", 0.1667, 0.6667, 0.4445], ["Si", 0.3333, 0.0, 0.4445], ["Si", 0.1667, 0.1667, 0.4445], ["Si", 0.3333, 0.5, 0.4445], ["Si", 0.5, 0.8333, 0.4445], ["Si", 0.5, 0.3333, 0.4445], ["Si", 0.6667, 0.6667, 0.4445], ["Si", 0.8333, 0.0, 0.4445], ["Si", 0.6667, 0.1667, 0.4445], ["Si", 0.8333, 0.5, 0.4445], ["Si", 0.0, 0.8333, 0.4445], ["Si", 0.0, 0.3333, 0.4445], ["C", 1.0, 0.5, 0.4306], ["C", 0.1667, 0.8333, 0.4306], ["C", 0.0, 0.0, 0.4306], ["C", 0.1667, 0.3333, 0.4306], ["C", 0.3333, 0.6667, 0.4306], ["C", 0.3333, 0.1667, 0.4306], ["C", 0.5, 0.5, 0.4306], ["C", 0.6667, 0.8333, 0.4306], ["C", 0.5, 1.0, 0.4306], ["C", 0.6667, 0.3333, 0.4306], ["C", 0.8333, 0.6667, 0.4306], ["C", 0.8333, 0.1667, 0.4306], ["Si", 1.0, 0.5, 0.3882], ["Si", 0.1667, 0.8333, 0.3882], ["Si", 0.0, 0.0, 0.3882], ["Si", 0.1667, 0.3333, 0.3882], ["Si", 0.3333, 0.6667, 0.3882], ["Si", 0.3333, 0.1667, 0.3882], ["Si", 0.5, 0.5, 0.3882], ["Si", 0.6667, 0.8333, 0.3882], ["Si", 0.5, 1.0, 0.3882], ["Si", 0.6667, 0.3333, 0.3882], ["Si", 0.8333, 0.6667, 0.3882], ["Si", 0.8333, 0.1667, 0.3882], ["C", 0.1667, 0.6667, 0.374], ["C", 0.3333, 0.0, 0.374], ["C", 0.1667, 0.1667, 0.374], ["C", 0.3333, 0.5, 0.374], ["C", 0.5, 0.8333, 0.374], ["C", 0.5, 0.3333, 0.374], ["C", 0.6667, 0.6667, 0.374], ["C", 0.8333, 0.0, 0.374], ["C", 0.6667, 0.1667, 0.374], ["C", 0.8333, 0.5, 0.374], ["C", 0.0, 0.8333, 0.374], ["C", 0.0, 0.3333, 0.374], ["H", 0.1667, 0.6667, 0.3501], ["H", 0.3333, 0.0, 0.3501], ["H", 0.1667, 0.1667, 0.3501], ["H", 0.3333, 0.5, 0.3501], ["H", 0.5, 0.8333, 0.3501], ["H", 0.5, 0.3333, 0.3501], ["H", 0.6667, 0.6667, 0.3501], ["H", 0.8333, 0.0, 0.3501], ["H", 0.6667, 0.1667, 0.3501], ["H", 0.8333, 0.5, 0.3501], ["H", 0.0, 0.8333, 0.3501], ["H", 0.0, 0.3333, 0.3501], ["Si", 0.9992, 0.5011, 0.9995], ["Si", 0.1593, 0.8342, 0.0004], ["Si", 0.9983, 0.0035, 0.0005], ["Si", 0.16, 0.3334, 0.0], ["Si", 0.3328, 0.6736, 0.9996], ["Si", 0.3299, 0.1657, 0.9989], ["Si", 0.5036, 0.5029, 0.9974], ["Si", 0.6636, 0.8329, 0.0018], ["Si", 0.5002, 0.0013, 0.0009], ["Si", 0.6639, 0.3289, 0.9983], ["Si", 0.8305, 0.6703, 0.9998], ["Si", 0.8316, 0.169, 0.0009], ["C", 0.1654, 0.6697, 0.0141], ["C", 0.3307, 0.9992, 0.0133], ["C", 0.1652, 0.168, 0.0141], ["C", 0.3331, 0.5031, 0.0113], ["C", 0.4986, 0.8344, 0.0149], ["C", 0.4982, 0.3336, 0.0123], ["C", 0.6653, 0.6676, 0.0146], ["C", 0.8316, 0.0012, 0.014], ["C", 0.6653, 0.1664, 0.015], ["C", 0.8306, 0.5014, 0.0122], ["C", 0.9965, 0.8364, 0.0143], ["C", 0.9961, 0.3353, 0.015], ["Si", 0.1667, 0.6672, 0.0563], ["Si", 0.3329, 0.9997, 0.056], ["Si", 0.1665, 0.1667, 0.0561], ["Si", 0.3336, 0.5006, 0.0552], ["Si", 0.4994, 0.8332, 0.0568], ["Si", 0.4997, 0.3336, 0.0553], ["Si", 0.6663, 0.6662, 0.0564], ["Si", 0.8333, 0.0003, 0.0565], ["Si", 0.6666, 0.1669, 0.0566], ["Si", 0.8324, 0.5, 0.0554], ["Si", 0.9994, 0.834, 0.0565], ["Si", 0.9989, 0.3338, 0.0565], ["C", 0.1667, 0.5, 0.0704], ["C", 0.3333, 0.8333, 0.0704], ["C", 0.1667, 1.0, 0.0704], ["C", 0.3333, 0.3333, 0.0704], ["C", 0.5, 0.6667, 0.0704], ["C", 0.5, 0.1667, 0.0704], ["C", 0.6667, 0.5, 0.0704], ["C", 0.8333, 0.8333, 0.0704], ["C", 0.6667, 1.0, 0.0704], ["C", 0.8333, 0.3333, 0.0704], ["C", 0.0, 0.6667, 0.0704], ["C", 0.0, 0.1667, 0.0704], ["Si", 0.1667, 0.5, 0.1128], ["Si", 0.3333, 0.8333, 0.1128], ["Si", 0.1667, 1.0, 0.1128], ["Si", 0.3333, 0.3333, 0.1128], ["Si", 0.5, 0.6667, 0.1128], ["Si", 0.5, 0.1667, 0.1128], ["Si", 0.6667, 0.5, 0.1128], ["Si", 0.8333, 0.8333, 0.1128], ["Si", 0.6667, 1.0, 0.1128], ["Si", 0.8333, 0.3333, 0.1128], ["Si", 0.0, 0.6667, 0.1128], ["Si", 0.0, 0.1667, 0.1128], ["C", 0.1667, 0.6667, 0.1269], ["C", 0.3333, 0.0, 0.1269], ["C", 0.1667, 0.1667, 0.1269], ["C", 0.3333, 0.5, 0.1269], ["C", 0.5, 0.8333, 0.1269], ["C", 0.5, 0.3333, 0.1269], ["C", 0.6667, 0.6667, 0.1269], ["C", 0.8333, 0.0, 0.1269], ["C", 0.6667, 0.1667, 0.1269], ["C", 0.8333, 0.5, 0.1269], ["C", 0.0, 0.8333, 0.1269], ["C", 0.0, 0.3333, 0.1269], ["Si", 0.1667, 0.6667, 0.1692], ["Si", 0.3333, 0.0, 0.1692], ["Si", 0.1667, 0.1667, 0.1692], ["Si", 0.3333, 0.5, 0.1692], ["Si", 0.5, 0.8333, 0.1692], ["Si", 0.5, 0.3333, 0.1692], ["Si", 0.6667, 0.6667, 0.1692], ["Si", 0.8333, 0.0, 0.1692], ["Si", 0.6667, 0.1667, 0.1692], ["Si", 0.8333, 0.5, 0.1692], ["Si", 0.0, 0.8333, 0.1692], ["Si", 0.0, 0.3333, 0.1692], ["C", 1.0, 0.5, 0.1831], ["C", 0.1667, 0.8333, 0.1831], ["C", 0.0, 0.0, 0.1831], ["C", 0.1667, 0.3333, 0.1831], ["C", 0.3333, 0.6667, 0.1831], ["C", 0.3333, 0.1667, 0.1831], ["C", 0.5, 0.5, 0.1831], ["C", 0.6667, 0.8333, 0.1831], ["C", 0.5, 1.0, 0.1831], ["C", 0.6667, 0.3333, 0.1831], ["C", 0.8333, 0.6667, 0.1831], ["C", 0.8333, 0.1667, 0.1831], ["Si", 1.0, 0.5, 0.2255], ["Si", 0.1667, 0.8333, 0.2255], ["Si", 0.0, 0.0, 0.2255], ["Si", 0.1667, 0.3333, 0.2255], ["Si", 0.3333, 0.6667, 0.2255], ["Si", 0.3333, 0.1667, 0.2255], ["Si", 0.5, 0.5, 0.2255], ["Si", 0.6667, 0.8333, 0.2255], ["Si", 0.5, 1.0, 0.2255], ["Si", 0.6667, 0.3333, 0.2255], ["Si", 0.8333, 0.6667, 0.2255], ["Si", 0.8333, 0.1667, 0.2255], ["C", 0.1667, 0.6667, 0.2397], ["C", 0.3333, 0.0, 0.2397], ["C", 0.1667, 0.1667, 0.2397], ["C", 0.3333, 0.5, 0.2397], ["C", 0.5, 0.8333, 0.2397], ["C", 0.5, 0.3333, 0.2397], ["C", 0.6667, 0.6667, 0.2397], ["C", 0.8333, 0.0, 0.2397], ["C", 0.6667, 0.1667, 0.2397], ["C", 0.8333, 0.5, 0.2397], ["C", 0.0, 0.8333, 0.2397], ["C", 0.0, 0.3333, 0.2397], ["H", 0.1667, 0.6667, 0.2636], ["H", 0.3333, 0.0, 0.2636], ["H", 0.1667, 0.1667, 0.2636], ["H", 0.3333, 0.5, 0.2636], ["H", 0.5, 0.8333, 0.2636], ["H", 0.5, 0.3333, 0.2636], ["H", 0.6667, 0.6667, 0.2636], ["H", 0.8333, 0.0, 0.2636], ["H", 0.6667, 0.1667, 0.2636], ["H", 0.8333, 0.5, 0.2636], ["H", 0.0, 0.8333, 0.2636], ["H", 0.0, 0.3333, 0.2636], ["O", 0.1842, 0.8384, 0.6517], ["O", 0.4095, 0.4461, 0.7027], ["O", 0.155, 0.2359, 0.8592], ["O", 0.5121, 0.694, 0.9167], ["O", 0.3842, 0.891, 0.8247], ["Al", 0.338, 0.0317, 0.8182], ["Al", 0.6693, 0.2472, 0.7785], ["Al", 0.5768, 0.5003, 0.8458], ["O", 0.2799, 0.7347, 0.6973], ["O", 0.7005, 0.4619, 0.701], ["O", 0.159, 0.7029, 0.9108], ["O", 0.8377, 0.4772, 0.8243], ["Al", 0.2638, 0.6858, 0.8212], ["Al", 0.3381, 0.257, 0.8673], ["O", 0.7488, 0.2037, 0.6912], ["Al", 0.1089, 0.9241, 0.8728], ["O", 0.3975, 0.2003, 0.9012], ["Al", 0.366, 0.0421, 0.7403], ["O", 0.1173, 0.693, 0.8022], ["O", 0.1511, 0.1826, 0.7026], ["O", 0.7075, 0.2515, 0.9058], ["O", 0.956, 0.9488, 0.8621], ["O", 0.8746, 0.0254, 0.6934], ["Al", 0.9716, 0.6617, 0.8274], ["O", 0.904, 0.6329, 0.7558], ["O", 0.1871, 0.9848, 0.7956], ["O", 0.9591, 0.0712, 0.8061], ["O", 0.3166, 0.1462, 0.9632], ["O", 0.6477, 0.8213, 0.9646], ["O", 0.5693, 0.0781, 0.8653], ["Al", 0.4707, 0.3336, 0.778], ["Al", 0.558, 0.2198, 0.8836], ["Al", 0.7134, 0.0325, 0.6719], ["Al", 0.7751, 0.821, 0.8765], ["O", 0.5662, 0.5043, 0.805], ["Al", 0.3073, 0.4643, 0.6722], ["O", 0.1542, 0.4418, 0.6972], ["O", 0.8302, 0.6998, 0.9628], ["Al", 0.6928, 0.1188, 0.727], ["O", 0.0378, 0.2613, 0.7491], ["O", 0.1635, 0.218, 0.9186], ["Al", 0.1273, 0.5798, 0.679], ["O", 0.8317, 0.1625, 0.9633], ["Al", 0.5207, 0.8463, 0.9418], ["Al", 0.9118, 0.3634, 0.8295], ["O", 0.954, 0.4978, 0.7047], ["Al", 0.0274, 0.1642, 0.6693], ["O", 0.1937, 0.4832, 0.8946], ["Al", 0.9003, 0.134, 0.774], ["O", 0.3584, 0.7169, 0.8652], ["O", 0.8969, 0.7543, 0.8052], ["Al", 0.0255, 0.4027, 0.7308], ["Al", 0.0075, 0.0222, 0.7196], ["O", 0.1717, 0.3167, 0.6489], ["Al", 0.9965, 0.1707, 0.944], ["O", 0.376, 0.4229, 0.763], ["Al", 0.256, 0.128, 0.9275], ["Al", 0.5969, 0.5425, 0.6889], ["O", 0.6617, 0.4128, 0.7648], ["Al", 0.8458, 0.8417, 0.674], ["O", 0.5532, 0.1114, 0.7494], ["O", 0.1363, 0.5749, 0.7493], ["O", 0.4931, 0.5137, 0.6522], ["O", 0.5196, 0.999, 0.9642], ["Al", 0.7415, 0.108, 0.8873], ["O", 0.3507, 0.1969, 0.7466], ["O", 0.2906, 0.6085, 0.6511], ["Al", 0.8028, 0.4748, 0.7337], ["Al", 0.4707, 0.605, 0.7772], ["O", 0.0041, 0.0051, 0.6483], ["Al", 0.0094, 0.9407, 0.792], ["O", 0.46, 0.7158, 0.7445], ["O", 0.0732, 0.7514, 0.8596], ["O", 0.5321, 0.3209, 0.855], ["O", 0.6776, 0.341, 0.6493], ["O", 0.8694, 0.1633, 0.6482], ["Al", 0.9792, 0.1116, 0.8448], ["O", 0.6826, 0.9187, 0.865], ["O", 0.9909, 0.0043, 0.9619], ["Al", 0.3036, 0.7166, 0.7359], ["O", 0.7478, 0.0112, 0.7495], ["Al", 0.5058, 0.8993, 0.8546], ["O", 0.7142, 0.6591, 0.8586], ["O", 0.5346, 0.5252, 0.9616], ["O", 0.6633, 0.7015, 0.7648], ["O", 0.5813, 0.9413, 0.7034], ["O", 0.9852, 0.494, 0.6509], ["Al", 0.8018, 0.3874, 0.6779], ["Al", 0.1001, 0.2937, 0.8921], ["Al", 0.1941, 0.9845, 0.6746], ["O", 0.2632, 0.8514, 0.7506], ["O", 0.8193, 0.235, 0.7966], ["O", 0.9216, 0.1749, 0.9072], ["O", 0.0214, 0.5165, 0.9636], ["Al", 0.9739, 0.8469, 0.9401], ["O", 0.6946, 0.7317, 0.7021], ["Al", 0.659, 0.684, 0.9418], ["O", 0.3359, 0.7119, 0.9621], ["Al", 0.1572, 0.6744, 0.9477], ["O", 0.0947, 0.5218, 0.8423], ["O", 0.6324, 0.9974, 0.9188], ["Al", 0.0903, 0.7047, 0.7648], ["Al", 0.4152, 0.9096, 0.6842], ["O", 0.7001, 0.8691, 0.651], ["O", 0.6638, 0.2991, 0.963], ["O", 0.9714, 0.97, 0.7556], ["Al", 0.386, 0.5859, 0.8887], ["O", 0.126, 0.8153, 0.9633], ["O", 0.5226, 0.9915, 0.6515], ["Al", 0.1548, 0.6222, 0.8779], ["O", 0.3009, 0.1355, 0.6507], ["O", 0.341, 0.0114, 0.7002], ["Al", 0.6748, 0.1611, 0.9431], ["O", 0.4885, 0.1933, 0.7987], ["Al", 0.7496, 0.6139, 0.7828], ["Al", 0.65, 0.8149, 0.7352], ["O", 0.1274, 0.3143, 0.9651], ["O", 0.1186, 0.9495, 0.9126], ["O", 0.0243, 0.8964, 0.6958], ["O", 0.2673, 0.0642, 0.8528], ["O", 0.3749, 0.6383, 0.8034], ["O", 0.8098, 0.7943, 0.915], ["O", 0.8172, 0.3149, 0.7434], ["Al", 0.2913, 0.3115, 0.7299], ["O", 0.4171, 0.463, 0.8678], ["O", 0.8922, 0.2176, 0.8535], ["O", 0.8246, 0.6898, 0.6518]]}, "definitions": "The barrier for holes is the channel's valence edge less the insulator's, and that for electrons is the insulator's conduction edge less the channel's. By our own rule, the glass's valence edge passes over one filled level for every 20 anions, which in oxides usually puts it 0.2 to 0.7 eV under the highest, and with nitrogen can put it further. Its conduction edge passes over up to as many empty levels that are spread over fewer than ten atoms.", "notes_on_the_results": {"known_limit": "Against 12 measured cases on GaN and SiC, ten of this method's conduction edges were within about 0.8 eV, as often high as low. MgO's was about 3 eV too low, and that of an oxide of Al and Ti 1.5 eV too high. So a change in the barrier for electrons between insulators was no better than predicting none. ", "why_null": "The main method's barriers for electrons are left null, as their mean misses the measurements on this pair by over 1 eV. The main method's barriers for holes are left null, as their mean misses the measurements on this pair by over 1 eV."}, "run_times": ["r²SCAN and HSE06 on the channel's crystal (8 atoms): 8 s on 16 vCPUs (Intel Xeon).", "melt, quench and vibrations of the glass with PET-MAD, 6 runs (125 atoms): 1,840 to 2,189 s each on 4 vCPUs (Intel Xeon).", "r²SCAN relaxation of the glass in the DFT code, 6 runs (125 atoms): 111 to 282 s each on 16 vCPUs (AMD EPYC, Intel Xeon).", "levels of the glass in the DFT code, once with HSE06 and twice with dielectric-dependent PBE0, 6 runs (125 atoms): 141 to 354 s each on 16 vCPUs (AMD EPYC, Intel Xeon).", "melt and quench of the insulator on the channel with PET-MAD, 10 runs (295 atoms): 689 to 2,245 s each on 16 vCPUs (AMD EPYC, Intel Xeon).", "r²SCAN relaxation of the stack in the DFT code, 10 runs (391 atoms): 114 to 280 s each on 16 vCPUs (AMD EPYC, Intel Xeon)."]}